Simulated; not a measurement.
{"formula": "Cs2AgBiCl6", "space_group": "Fm-3m", "property": "the band gap in the modified Becke–Johnson potential, a semilocal stand-in for a hybrid", "method": {"name": "the mBJ potential, starting from the crystal as relaxed in r²SCAN+rVV10", "program": "VASP 6.6.1", "run_in": "mBJ", "in_general": "Tran and Blaha's potential (2009) is made for gaps. It is self-consistent on the ground state's structure and magnetic order, without spin–orbit coupling. In our tests against measured gaps, it erred by 0.2 eV without bias for 29 common s–p semiconductors, where r²SCAN was 0.55 too low. mBJ averaged 0.7 too low for wide-gap insulators, 0.4 for empty d shells and 1.3 for copper(I). Open d shells can be far off. VASP gives the potential and its levels, and our own scripts find the band edges.", "caveats": ["The authors of mBJ fitted its two parameters to the measured band gaps of 23 solids, and this crystal may have been among them."]}, "values": {"band_gap_in_mBJ_in_eV": 2.78, "excess_of_the_least_direct_gap_over_the_band_gap_in_mBJ_in_eV": 0.85}, "structure": {"cell": {"a": 10.719}, "sites": [["Cs", "8c", 0.25, 0.25, 0.25], ["Ag", "4a", 0, 0, 0], ["Bi", "4b", 0.5, 0.5, 0.5], ["Cl", "24e", 0.2486, 0, 0]], "relaxed_in": "r²SCAN+rVV10", "starting_structure": "a measured one from the Crystallography Open Database"}, "notes_on_the_results": {"notes": ["Band gap in mBJ, by VASP, on the structure that r²SCAN+rVV10 gave: 2.78 eV, indirect, from X to L. The least direct gap is 3.63 eV, at a point near k = (0.78, 0.44, 0.22). Here k is in the reciprocal axes of the conventional cell.", "The potential's strength c, which follows from the cell's mean of |∇ρ|/ρ, is 1.35. Becke and Johnson's own potential has c = 1.", "Band gap in r²SCAN+rVV10 itself, by our DFT code in the ground state: 2.13 eV, indirect, from X to L."]}, "run_times": {"this_calculation": ["VASP, mBJ ground state and band-edge search (10 atoms, 3×3×3 k-mesh): 92 s on 16 vCPUs (Intel Xeon)."]}}